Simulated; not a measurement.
{"formula": "AuSBr", "space_group": "P2_1/c", "property": "refractive index and optical absorption", "method": {"name": "r²SCAN+rVV10 by independent particles, moved to HSE06's gap, without excitons, local fields, phonons or spin–orbit coupling", "program": "dft", "known_error": "In our tests on 54 crystals with direct gaps over 1.2 eV, it missed the refractive index measured below the gap by 3% on average, while Abbe numbers were about a quarter too high, and absorption near the edge was often only half the measured."}, "notes": ["Local fields would lower the index and the absorption most for light polarised perpendicular to its layers. In our tests on four layered semiconductors, that index less the one within the layers was 0.2 to 0.6 too high, so a large birefringence may be half the real one, and a small one many times too small or of the wrong sign. If p, d or f levels of Au form a band edge, spin–orbit coupling mixes them, which can brighten a weak or forbidden transition, though not one that parity forbids.", "The onsets share the error of HSE06's gap. In our tests on 150 semiconductors to which it gave 1 to 4 eV, HSE06 missed the measured gap by 0.3 eV on average, and was up to about 1 eV too narrow in ionic ones.", "Coordinates of k are in the reciprocal axes of the conventional cell.", "The remaining notes are on the crystal's structure and ground state.", "In our tests on compounds of Rh, Ir, Pd, Pt or Au with oxygen or a halogen, the gap in r²SCAN+rVV10 was typically 30 to 50% narrower than HSE06's, which may itself be too wide."], "caution": "Some of these results are doubtful; see the notes after them.", "values": {"refractive_index_at_long_wavelengths": 3.02, "electronic_permittivity": 9.14, "refractive_index_at_589_nm": 4.25, "refractive_index_at_589_nm_by_polarisation": {"at 32° from a": 3.38, "along b": 4.29, "at 15° from c": 4.96}, "birefringence_at_long_wavelengths": 0.751, "birefringence_at_589_nm": 1.579, "abbe_number": null, "onset_of_direct_absorption_at_1_per_μm_eV": 1.97, "onset_above_band_gap_eV": 0.1, "onset_of_direct_absorption_at_10_per_μm_eV": 2.07, "direct_absorption_at_589_nm_per_μm": 13, "efficiency_of_an_ideal_solar_cell_0.5_μm_thick_by_direct_absorption_percent": 22.0}, "structure": {"cell": {"a": 6.588, "b": 7.248, "c": 6.504, "beta": 107.22}, "sites": [["Au", "4e", 0.0323, 0.1254, 0.278], ["S", "4e", 0.1657, 0.6453, 0.9727], ["Br", "4e", 0.3242, 0.0892, 0.1117]], "relaxed_in": "r²SCAN+rVV10", "starting_structure": "a calculated one from the Alexandria database"}, "ground_state": {"method": "r²SCAN+rVV10", "program": "dft", "energy_above_hull_meV_per_atom": 18, "magnetic_order": "none"}, "notes_on_the_results": {"notes": ["Every transition is moved up by 0.65 eV, which makes the least direct gap 1.97 eV, as in HSE06. The band gap in HSE06 is 1.87 eV, and without phonons nothing is absorbed between the two.", "The transition across r²SCAN+rVV10's least direct gap, at a point near k = (0.36, 0.42, −0.03), is weak: its Kane energy 2|p|²/m is 0.59 eV, as a mean over polarisations. The first transition at that point whose mean Kane energy is 1 eV or more lies 0.67 eV higher. But absorption is strong just above that gap, so the transition across the least direct gap doesn't describe the edge.", "The polarisations' onsets lie close together: their spread, from where one reaches 1 per μm to where all do, is 0.03 eV.", "Up to 9 eV, the mean ε₂, smoothed by 0.1 eV, has peaks of 17 at 2.7 eV and 7.7 at 7.3 eV.", "Light of 589 nm lies above the direct gap, so the index there is the real part of a complex one, which we haven't tested and which can change fast with the wavelength. The mean index rises by 0.6242 from 656 to 486 nm, for an Abbe number of 5.2, which doesn't count, since the crystal absorbs at or near those wavelengths.", "Sunlight (AM1.5G) offers 17.8 mA/cm² above the band gap of 1.87 eV, of which a film 500 nm thick on a mirror, with no reflection at its front, absorbs 15.2 by direct transitions. With only the radiative loss of a perfect absorber with that gap, a film's efficiency would be 22.0%.", "The remaining notes are on the crystal's structure and ground state.", "The crystal lies 18 meV per atom above another structure of this formula, one from our own calculations in space group R-3."]}, "run_times": {"this_property": ["HSE06 single point with band energies (12 atoms, 48 k-points, bands at 10 k-points): 30 s on 16 vCPUs (Intel Xeon).", "r²SCAN+rVV10 single point with independent-particle optics (12 atoms, 60 k-points, 119 bands, k·p interpolation between the k-points): 73 s on 4 vCPUs (Intel Xeon).", "r²SCAN+rVV10 single point with independent-particle optics (12 atoms, 60 k-points, 1 k-point for the optics, 19 empty bands): 32 s on 4 vCPUs (Intel Xeon).", "Together these used 15 vCPU-minutes."]}}